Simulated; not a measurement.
{"formula": "Ba4Ge5Si2", "space_group": "P2/m", "property": "relaxed structure and formation energy", "method": {"name": "r²SCAN", "program": "dft", "known_error": "On alloys and other crystals with few anions or none in our tests, it missed measured formation enthalpies by 0.05 eV per atom and volumes by 1.5% on average. Its competing phases and elements may have used any of our builds. Put on one zero, their energies agreed within 0.13 meV per atom in nine of ten, but about one magnetic run in fifty ended in another state."}, "notes": ["A learned potential took the relaxation's first steps, and DFT finished it. No distortion of lower symmetry was looked for, except any that an order of spins or orbitals brings, so the crystal may be unstable against one.", "The hull is built from a list of measured and predicted phases of these elements, in the same method. Most of those were relaxed by a learned potential and then loosely by DFT, which in a few left the potential's cell as it was.", "The states at the Fermi level are averaged over about 0.1 eV.", "A label such as Ba1 counts that element's sites, in the structure's order.", "The formation energy is relative to bcc Ba, diamond Ge and diamond Si.", "Our list of phases has no other structure of this formula, so none was compared."], "values": {"formation_energy_eV_per_atom": -0.509, "energy_above_hull_meV_per_atom": 92, "cohesive_energy_eV_per_atom": 3.86, "band_gap_eV": 0.0, "states_at_fermi_level_per_eV_per_atom": 0.39, "unenhanced_sommerfeld_coefficient_mJ_per_K2_per_mol_of_atoms": 0.92, "density_g_per_cm3": 5.17, "volume_Å3_per_atom": 28.28, "magnetic_order": "none", "dimensions_of_bonding": 3, "is_polar": false, "nearest_neighbours_Å": {"Si–Si": 2.36, "Ge–Si": 2.46, "Ge–Ge": 2.57, "Ba–Ge": 3.38}, "neighbours": {"Ba1": "8 Ge (6 at 3.48 to 3.62 and 2 at 4.17 Å), 4 Si (2 at 3.58 and 2 at 3.64 Å) and 5 Ba at 4.04 to 4.26 Å", "Ba2": "8 Ge at 3.38 to 3.56 Å, 2 Si at 3.48 Å and 5 Ba at 3.96 to 4.26 Å", "Ge1": "4 Ge (2 at 3.04 and 2 at 3.11 Å) and 8 Ba (4 at 3.46 and 4 at 4.17 Å)", "Ge2": "1 Si at 2.46 Å, 2 Ge at 2.57 and 3.11 Å and 6 Ba (2 at 3.39, 2 at 3.49 and 2 at 3.62 Å)", "Ge3": "1 Si at 2.47 Å, 2 Ge at 2.59 and 3.04 Å and 6 Ba (2 at 3.38, 2 at 3.48 and 2 at 3.56 Å)", "Si": "1 Si at 2.36 Å, 2 Ge at 2.46 and 2.47 Å and 6 Ba (2 at 3.48, 2 at 3.58 and 2 at 3.64 Å)"}, "lowest_mixture_of_other_formulas": [{"formula": "BaGe2", "space_group": "Pnma", "share_of_atoms": 0.409, "formation_energy_eV_per_atom": -0.631, "structure_is_from": "the Materials Project"}, {"formula": "Ba3Ge4", "space_group": "P4_2/mnm", "share_of_atoms": 0.318, "formation_energy_eV_per_atom": -0.687, "structure_is_from": "the Materials Project"}, {"formula": "BaSi2", "space_group": "Pnma", "share_of_atoms": 0.273, "formation_energy_eV_per_atom": -0.456, "structure_is_from": "the Materials Project"}], "energy_above_that_mixture_meV_per_atom": 92}, "structure": {"cell": {"a": 7.445, "b": 5.079, "c": 8.241, "beta": 93.54}, "sites": [["Ba", "2m", 0.2287, 0, 0.3568], ["Ba", "2m", 0.27, 0, 0.8664], ["Ge", "1b", 0, 0.5, 0], ["Ge", "2n", 0.0931, 0.5, 0.6367], ["Ge", "2n", 0.3948, 0.5, 0.1197], ["Si", "2n", 0.4213, 0.5, 0.6198]], "relaxed_in": "r²SCAN", "before_relaxation": {"source": "a calculated one from the Alexandria database", "space_group": "P2/m", "cell": {"a": 7.495, "b": 5.103, "c": 8.294, "beta": 93.12}, "sites": [["Ba", "2m", 0.2304, 0, 0.3596], ["Ba", "2m", 0.271, 0, 0.8657], ["Ge", "1b", 0, 0.5, 0], ["Ge", "2n", 0.0924, 0.5, 0.6382], ["Ge", "2n", 0.392, 0.5, 0.1196], ["Si", "2n", 0.4216, 0.5, 0.6206]]}}, "notes_on_the_results": {"notes": ["The Ba₃Ge₄ in the mixture lies 2 meV per atom below a measured form, which is in space group Cmmm (COD 1537183).", "No moments survive from a start with parallel spins."]}, "run_times": {"relaxation_and_ground_state": ["The learned potential PET-MAD, first guess at the structure, which DFT may not use (11 atoms): 12 s on 4 vCPUs (AMD EPYC).", "r²SCAN single point, 2 runs (11 atoms): 12 s (120 k-points, light settings) and 14 s (32 k-points, spin-polarised) on 4 vCPUs (AMD EPYC).", "r²SCAN single point, 2 runs (11 atoms): 11 s (120 k-points, spin-polarised, light settings) and 13 s (280 k-points) on 16 vCPUs (AMD EPYC).", "r²SCAN relaxation (11 atoms, 144 k-points, 5 steps): 18 s on 16 vCPUs (AMD EPYC).", "r²SCAN single point with band energies (11 atoms, 150 k-points, bands at 221 k-points): 16 s on 16 vCPUs (AMD EPYC).", "Together these used 18 vCPU-minutes."]}}